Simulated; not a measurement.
{"formula": "RbHg2", "space_group": "Imma", "property": "optical response and colour of a metal", "method": {"name": "r²SCAN", "program": "dft", "known_error": "In our tests on 21 metals, its reflectance near 633 nm missed the measured one by 4 percentage points in the median, but by 19 to 28 in copper, TiN and AuAl₂, and in an earlier test by 38 in VN."}, "notes": ["The spectrum is that of independent particles, without local fields or spin–orbit coupling. The free electrons' damping isn't calculated, but taken as 0.1 eV. The transitions between bands are smeared by 0.1 eV, and their lifetimes, which would smooth peaks and dips, are left out.", "A reflectance is a flat surface's at normal incidence, and the colour is that of its mirror reflection in daylight. They and ε are means over polarisations. The film is free-standing and has that mean ε, and the sunlight is AM1.5G. The sphere is far smaller than the wavelength, and a value for a range is a mean over photon energy. The dip is the lowest clear local minimum from 390 to 750 nm, and its place is only rough.", "The lowest plasmon is taken as the first energy at which ε₁ rises through zero with an ε₂ under 2, or under 5 if that zero is sharp. The strongest peak of energy loss can lie far higher."], "caution": "The crystal's structure or ground state is in some doubt; see the notes after the results.", "structure": {"cell": {"a": 5.357, "b": 8.371, "c": 9.297}, "sites": [["Rb", "4e", 0, 0.25, 0.0537], ["Hg", "8h", 0, 0.0629, 0.6637]], "relaxed_in": "r²SCAN", "starting_structure": "a calculated one from the Materials Project"}, "values": {"unscreened_plasma_energy_of_free_electrons_eV": 3.66, "least_unscreened_plasma_energy_over_polarisations_eV": 3.24, "polarisation_of_plasmon_and_onset": "along b", "lowest_plasmon_eV": 1.91, "interband_onset_eV": null, "width_of_clear_window_above_plasmon_eV": 0.0, "reflectance_percent": {"450 nm": 34, "550 nm": 19, "633 nm": 19, "650 nm": 21}, "permittivity_at_633_nm": {"ε1": 2.8, "ε2": 3.5}, "dip_in_reflectance": {"wavelength_nm": 580, "reflectance_percent": 16}, "interband_ε2": {"0.5 eV": 20, "0.75 eV": 16, "1 eV": 11, "1.25 eV": 3.7, "1.5 eV": 2.5, "2 eV": 3.3, "3 eV": 11, "5 eV": 2.7}, "colour_CIELAB": {"L*": 52, "a*": 5, "b*": -21, "C*": 22}, "sunlight_absorbed_by_an_opaque_piece_percent": 56, "daylight_through_a_10_nm_film_percent": 66, "width_of_hyperbolic_range_eV": 0.02, "absorption_of_a_small_sphere_in_water_um2_per_um3": {"400 to 700 nm": 12, "700 to 1350 nm": 22}, "mean_interband_ε2_from_800_to_2500_nm": 10}, "ground_state": {"method": "r²SCAN", "program": "dft", "energy_above_hull_meV_per_atom": 0, "magnetic_order": "none"}, "notes_on_the_results": {"notes": ["The free electrons' plasma energy is 3.66 eV (3.8 along a, 3.9 along b and 3.2 along c). The plasmon is given for light polarised along b, where the crystal conducts best. With the transitions between bands, the lowest plasmon lies at 1.91 eV, where that polarisation's ε₁ rises through zero and ε₂, with the free electrons' part, is 1.6. By axis, the lowest plasmons are: 6.47 eV (a zero at 1.63 eV is too damped) along a, 1.91 eV along b and 6.32 eV (a zero at 1.42 eV is too damped) along c.", "Up to 8 eV, the mean ε₂ of the transitions between bands has a local peak of 12 at 3.1 eV. For light polarised along b, the ε₂ of the transitions between bands is already over 1 at 0.3 eV, the lowest energy that is looked at, so no onset is given. It is over 1 at the plasmon, so no clear window, in which it would stay under 1, opens there.", "At 633 nm, by axis, ε is 2.4 + 3.3i along a, 0.39 + 1.6i along b and 5.5 + 5.6i along c. Depending on the polarisation, it reflects 17% along a, 13% along b and 26% along c, a contrast of 13 points.", "Between 0.5 and 5 eV, a small sphere of it in water absorbs with its most prominent peak at 4.66 eV, where its cross-section for each volume is 152 μm² per μm³ and ε is −2.8 + 2.0i for the polarisation that absorbs most. The sphere's plasmon needs ε₁ near −3.5 and a small ε₂.", "From 3.10 eV to 4.44 eV, ε₁ is negative for one polarisation and positive for another, and that is the widest of several such stretches. But to count as hyperbolic it has to be larger in size than ε₂ in both, and no such range is 0.05 eV wide. Within that stretch it comes nearest at 3.71 eV, where ε is −4.3 + 10i along a, 3.3 + 8.2i along b and −3.1 + 9.5i along c.", "The remaining notes are on the crystal's structure and ground state.", "Learned potentials relaxed some other structures of this formula and put them higher, and DFT didn't calculate them, so one may still be lower."]}, "run_times": {"this_property": ["r²SCAN single point with independent-particle optics (6 atoms, 288 k-points, 56 empty bands): 14 min on 4 vCPUs (AMD EPYC)."]}}